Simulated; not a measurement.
{"formula": "ZrSe3", "space_group": "P2_1/m", "property": "the electronic and static permittivities, Born charges and optical vibrations at Γ", "method": {"name": "the dielectric response, starting from the crystal as relaxed in r²SCAN+rVV10", "program": "our DFT code", "run_in": "r²SCAN+rVV10", "as_run": ["Our DFT code calculated the response to a field by perturbation theory in r²SCAN, and the vibrations at Γ from displacements in r²SCAN+rVV10, for the relaxed crystal."], "by_quantity": ["birefringence: r²SCAN, of the electrons alone, at long wavelengths; in size", "electronic permittivity: r²SCAN", "refractive index: r²SCAN, of the electrons alone, at long wavelengths"], "in_general": "Perturbation theory gives the electronic permittivity and, except in most magnets, the Born charges. Where it can't take the ground state's functional, another stands in. Harmonic vibrations give the ions' part. Against measurements, r²SCAN's electronic permittivity was typically 5% off (HSE06's 2%), at worst 31% high or 66% low, and the top frequency 3%. Across 120 crystals, r²SCAN's static permittivity was typically 4% off below 20, and 21% above. Our DFT code gives the electrons' response and force constants. A repeat uses VASP. Our own scripts take slopes where runs give only forces or Berry phases, impose symmetry and sum rules, find the modes, and apply Gonze and Lee's formulas.", "caveats": ["In our tests r²SCAN's ε∞ was 7% above measurement in GaAs, but 29% in Cu₂O, whose band edge has d states."]}, "notes": ["Our DFT code calculated the response to a field by perturbation theory in r²SCAN, and the vibrations at Γ from displacements in r²SCAN+rVV10, for the relaxed crystal."], "caution": "Some of these results are doubtful; see the notes after them.", "values": {"electronic_permittivity": "9.3 (in r²SCAN)", "static_permittivity": 12.5, "refractive_index": "3.049 (in r²SCAN)", "birefringence": "0.822 (in r²SCAN)", "lowest_optical_vibration_at_Γ_in_cm⁻¹": 48, "highest_vibration_at_Γ_without_the_longitudinal_shift_in_cm⁻¹": 302, "highest_vibration_at_Γ_with_the_longitudinal_shift_in_cm⁻¹": 305}, "structure": {"cell": {"a": 5.438, "b": 3.762, "c": 9.494, "beta": 97.56}, "sites": [["Zr", "2e", 0.2144, 0.25, 0.3435], ["Se", "2e", 0.0446, 0.25, 0.8267], ["Se", "2e", 0.6141, 0.25, 0.8326], ["Se", "2e", 0.737, 0.25, 0.4456]], "relaxed_in": "r²SCAN+rVV10", "starting_structure": "a measured one from the Crystallography Open Database"}, "notes_on_the_results": {"notes": ["Electronic permittivity ε∞, with the ions held: 10.29 along b, and from 6.38 to 11.22 in the plane of a and c, with a mean of 9.30. Well below the gap and above the vibrations, the mean gives a refractive index of 3.049, and the birefringence is 0.822. Light that passes straight through the layers has indices of 3.208 and 3.349, which differ by 0.141. In r²SCAN, whose gaps are usually too narrow, the least direct gap is only 0.90 eV, so the index and the figures that follow from it may be too large. In our tests r²SCAN's ε∞ was 7% above measurement in GaAs, but 29% in Cu₂O, whose band edge has d states.", "Born charges in e, as means over directions: Zr +3.37 (principal values +1.89, +2.59 and +5.62), Se1 −0.78 (principal values −1.54, −0.73 and −0.07), Se2 −0.70 (principal values −1.60, −0.62 and +0.11), Se3 −1.88 (principal values −2.48, −2.08 and −1.08).", "Static permittivity, with the ions free and the cell held: 17.4 along b, and from 6.86 to 13.3 in the plane of a and c, with a mean of 12.5. For a field straight across the layers it is 6.86. Of the 3.22 that the ions add to the mean, 2.31 comes from the vibration at 189 cm⁻¹ (kinetic energy 72% Zr and 28% Se), 0.35 from that at 222 cm⁻¹ (65% Zr and 35% Se) and 0.27 from that at 136 cm⁻¹ (100% Se). The polar vibrations' mean frequency, weighted by what each adds and taken over inverse squares, is 185 cm⁻¹. That leaves out those under 128 cm⁻¹, which together add only 0.10.", "Optical vibrations at Γ, without the longitudinal shift, run from 48 to 302 cm⁻¹, and number 21. The lowest one's kinetic energy is 96% Se, and the highest one's 87% Se and 13% Zr. With the field that a long polar wave brings, the highest frequency in any direction is 305 cm⁻¹, and that vibration's kinetic energy is 80% Se and 20% Zr."], "on_the_method": {"caveats": ["In r²SCAN, whose gaps are usually too narrow, the least direct gap is only 0.90 eV, so the index and the figures that follow from it may be too large."]}}, "run_times": {"this_calculation": ["Our DFT code, r²SCAN+rVV10 finite-difference Γ-point phonons with their ground state (8 atoms, 120 k-points): 54 s on 16 vCPUs (AMD EPYC).", "Our DFT code, r²SCAN DFPT permittivity and Born charges with their ground state (8 atoms, 120 k-points, 480-point k-mesh for the density and further k-points of its own for the field's response): 1.9 min on 16 vCPUs (AMD EPYC).", "Together these used 45 vCPU-minutes."]}}